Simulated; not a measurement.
{"formula": "ScMn6Sn2Ge4", "space_group": "P6/mmm", "property": "magnetic ground state among collinear orders", "method": {"name": "r²SCAN", "program": "dft", "known_error": "On metals of V to Ni other than oxides and halides in our tests, it told rightly whether a magnet has a net moment or is an antiferromagnet in 82 of 96, made strong magnets' net moments 14% too large on average, and gave moments to 13 of 22 that have no magnetic order. Its competing phases and elements may have used any of our builds. Put on one zero, their energies agreed within 0.13 meV per atom in nine of ten, but about one magnetic run in fifty ended in another state."}, "notes": ["The moments are spins alone, and a site's is that within a sphere whose radius is about 0.4 of its atom's shortest bond.", "A label such as Ge2 counts that element's sites, in the structure's order.", "The values with spin–orbit coupling rest on a further run, with no atom moved and the spins started along c. All the others leave it out.", "r²SCAN puts grey tin, the reference for Sn, about 0.1 eV per atom too far below white tin, the metal (against the real difference in Mehl et al., arXiv:2010.07168). So a metal's formation energy can be about 0.1 eV too high for each Sn atom, as our fit to measured intermetallics also finds, with a wide scatter. That changes its energy above the hull only where elemental Sn is a competing phase.", "Plain r²SCAN's moments in the antiferromagnetic metals that we tested were about right where the measured ones are large, but 1 to 2 μB too high where those are about 2 μB or less. Plain r²SCAN also gives moments, small or large, to many metals that have no magnetic order."], "caution": "Some of these results are doubtful; see the notes after them.", "values": {"magnetic_order": "antiferromagnetic", "kind_of_order_is_decided_in_this_method": true, "net_moment_μB_per_formula_unit": 0.0, "site_moments_μB": {"Mn": [2.53, -2.53], "Sn": [0.11, -0.11], "Ge2": [0.16, -0.16]}, "with_spin_orbit": {"sizes_of_spin_moments_μB": {"Mn": 2.53, "Ge": {"from": 0.0, "to": 0.16}}}, "without_it_on_the_same_k_points": {"sizes_of_spin_moments_μB": {"Mn": 2.54, "Ge": {"from": 0.0, "to": 0.16}}}, "list_of_orders": [{"order": "the ground state's order (spins opposed in none of the Mn–Mn pairs at 2.61 Å, all at 4.09 Å and none at 4.23 Å)", "energy_meV_per_magnetic_atom": -10.7}, {"order": "parallel spins", "energy_meV_per_magnetic_atom": 0}, {"order": "spins opposed in none of the Mn–Mn pairs at 2.61 Å, all at 4.09 Å and all at 4.23 Å", "energy_meV_per_magnetic_atom": 32}, {"order": "spins opposed in none of the Mn–Mn pairs at 2.61 Å, none at 4.09 Å and all at 4.23 Å", "energy_meV_per_magnetic_atom": 32}]}, "structure": {"cell": {"a": 5.246, "c": 8.299}, "sites": [["Sc", "1a", 0, 0, 0], ["Mn", "6i", 0.5, 0, 0.2458], ["Sn", "2e", 0, 0, 0.3345], ["Ge", "2c", "1/3", "2/3", 0], ["Ge", "2d", "1/3", "2/3", 0.5]], "relaxed_in": "r²SCAN", "starting_structure": "a calculated one from the Open Quantum Materials Database"}, "ground_state": {"method": "r²SCAN", "program": "dft", "energy_above_hull_meV_per_atom": 63}, "notes_on_the_results": {"notes": ["By their coarse meshes of k-points, the list's energies can be several meV off.", "Spins are parallel out to 2.62 Å, and opposed in all of the Mn–Mn pairs at 4.08 Å and in none at 4.22 Å. The spins form (001) layers 4.2 Å apart, two up and two down.", "This is the lowest state found from 20 collinear starts. The list's distances and energies, per Mn, are from rougher runs with fewer k-points, on the structure relaxed from parallel spins. With the two compared states relaxed and with the full k-points, this state lies 11.8 meV per Mn below parallel spins. The list leaves out further states, from +73 up."]}}